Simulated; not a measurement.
{"series": "the reactions of one O vacancy (at O113, a vacancy of O) in a stack of amorphous HfO₂ on amorphous InGa₃Zn₂O₈, by the reagent", "what_changes": "the reagent", "about": "These values are gathered from the members' own records, and the series may have further members that aren't given here. A pair of members is compared in the methods that have both. The methods disagree on it if two put it in opposite orders, each by more than any stated margin, and it's otherwise too close to tell if one is within that margin. Signs are counted likewise. A percentage is null where the mean size is within the margin. Agreement between methods doesn't show that they're right.", "quantities": [{"quantity": "the barrier from the start, in eV", "methods_and_checks": ["Plane-wave PAW DFT, with waves that fade out about a cutoff of 510 eV and end at 561, the one k-point (¼, ¼, ¼) and 0.01 eV of Gaussian smearing. A learned potential proposed each route, and r²SCAN and HSE06 each relaxed its ends and its elastic band, unless a member's note says otherwise. The other hybrids are single points on HSE06's path, and the other functionals on r²SCAN's. Each member has its own lowest route, so the partner atoms can differ, as well as what the series changes. A route has a start and an end. Each is this route's own local minimum, with the reactants or the products side by side, and their lowest form can lie well under it. Against 10 measured activation energies of H₂'s reaction with dangling bonds and of the H's loss, with zero-point terms, HSE06 was 0.35 eV off on average (16% of their size). That missed our marks, but beat predicting no change between like cases. The others' mean misses were: HISS 0.36 eV (17%), r²SCAN 0.39 eV (18%). At the Si and Ge of a channel, its barriers counted from H₂ in the gas were on average 0.33 eV too low (21%), and its energies to free an H atom 0.48 eV too high (18%). Some of the measured barriers count from H₂ dissolved in the oxide, which could move that first error by 0.1 eV (6%) either way. Those are all in Si, SiGe, SiC or SiO₂, and no other material's, passivant's or step's energy was checked."], "members": [{"member": "H that leaves", "note": "The step is H in the O vacancy → the vacancy + H on a nearby anion, in a cell of charge +1.", "HSE06": 1.03, "HISS": 1.19, "r²SCAN": 1.12}, {"member": "a proton that strips its H", "note": "The step is H in the O vacancy + H on a nearby anion → the vacancy + H₂, in a cell of charge +2. In HSE06 the program warned that an end may lie above its minimum, which would make the barrier from it too low. In r²SCAN another route's start, with the reactants placed otherwise, lies 0.61 eV under this one's, so the barrier from there is that much higher. In r²SCAN another route's end, with the products placed otherwise, lies 0.23 eV under this one's, so the barrier from there is that much higher. The two paths differ in whether Zn51–O95 and Zn58–O63 change, so some of the functionals' spread may come from that.", "HSE06": 0.35, "HISS": 0.36, "r²SCAN": 0.29}], "agreement": {"margin": 0.05, "all methods": {"on_each_member's_sign": {"agree": 2, "disagree": 0}, "on_each_pair's_order": {"agree": 1, "disagree": 0}}, "HISS against HSE06": {"on_each_member's_sign": {"agree": 2, "disagree": 0}, "on_each_pair's_order": {"agree": 1, "disagree": 0}, "mean_difference": 0.085, "mean_absolute_difference_as_percent_of_the_mean_size": 12.3, "mean_absolute_difference_in_changes_between_members_as_percent_of_their_mean_size": 22.1}, "r²SCAN against HSE06": {"on_each_member's_sign": {"agree": 2, "disagree": 0}, "on_each_pair's_order": {"agree": 1, "disagree": 0}, "mean_difference": 0.015, "mean_absolute_difference_as_percent_of_the_mean_size": 10.9, "mean_absolute_difference_in_changes_between_members_as_percent_of_their_mean_size": 22.1}}}, {"quantity": "the reverse barrier, in eV", "methods_and_checks": [{"for": ["H that leaves", "a proton that strips its H"], "about": "Plane-wave PAW DFT, with waves that fade out about a cutoff of 510 eV and end at 561, the one k-point (¼, ¼, ¼) and 0.01 eV of Gaussian smearing. A learned potential proposed each route, and r²SCAN and HSE06 each relaxed its ends and its elastic band, unless a member's note says otherwise. The other hybrids are single points on HSE06's path, and the other functionals on r²SCAN's. Each member has its own lowest route, so the partner atoms can differ, as well as what the series changes. A route has a start and an end. Each is this route's own local minimum, with the reactants or the products side by side, and their lowest form can lie well under it. Against 10 measured activation energies of H₂'s reaction with dangling bonds and of the H's loss, with zero-point terms, HSE06 was 0.35 eV off on average (16% of their size). That missed our marks, but beat predicting no change between like cases. The others' mean misses were: HISS 0.36 eV (17%), r²SCAN 0.39 eV (18%). At the Si and Ge of a channel, its barriers counted from H₂ in the gas were on average 0.33 eV too low (21%), and its energies to free an H atom 0.48 eV too high (18%). Some of the measured barriers count from H₂ dissolved in the oxide, which could move that first error by 0.1 eV (6%) either way. Those are all in Si, SiGe, SiC or SiO₂, and no other material's, passivant's or step's energy was checked."}, {"for": ["H₂"], "about": "Plane-wave PAW DFT, with waves that fade out about a cutoff of 510 eV and end at 561, the one k-point (¼, ¼, ¼) and 0.01 eV of Gaussian smearing. A learned potential proposed each route, and r²SCAN and HSE06 each relaxed its ends and its elastic band, unless a member's note says otherwise. The other hybrids are single points on HSE06's path, and the other functionals on r²SCAN's. Each member has its own lowest route, so the partner atoms can differ, as well as what the series changes. A route has a start and an end. Each is this route's own local minimum, with the reactants or the products side by side, and their lowest form can lie well under it. A site alone was relaxed once from the clean stack's structure, with no search for lower forms. Against 10 measured activation energies of H₂'s reaction with dangling bonds and of the H's loss, with zero-point terms, HSE06 was 0.35 eV off on average (16% of their size). That missed our marks, but beat predicting no change between like cases. The others' mean misses were: HISS 0.36 eV (17%), r²SCAN 0.39 eV (18%). At the Si and Ge of a channel, its barriers counted from H₂ in the gas were on average 0.33 eV too low (21%), and its energies to free an H atom 0.48 eV too high (18%). Some of the measured barriers count from H₂ dissolved in the oxide, which could move that first error by 0.1 eV (6%) either way. Those are all in Si, SiGe, SiC or SiO₂, and no other material's, passivant's or step's energy was checked."}], "members": [{"member": "H that leaves", "note": "The step is H in the O vacancy → the vacancy + H on a nearby anion, in a cell of charge +1.", "HSE06": 0.67, "HISS": 0.7, "r²SCAN": 0.56}, {"member": "H₂", "note": "The step is the O vacancy + H₂ → 2 H on its cations. In HSE06 an atom over 5 Å away moves by over 0.4 Å between the ends, so the energies may include a change in the stack itself. In r²SCAN another route's end, with the products placed otherwise, lies 0.27 eV under this one's, so the barrier from there is that much higher. The two paths differ in whether Ga8–O211 changes, so some of the functionals' spread may come from that.", "HSE06": 0.91, "HISS": 1.16, "r²SCAN": 0.87, "r²SCAN+rVV10": 0.86, "RPBE": 0.62}, {"member": "a proton that strips its H", "note": "The step is H in the O vacancy + H on a nearby anion → the vacancy + H₂, in a cell of charge +2. In HSE06 the program warned that an end may lie above its minimum, which would make the barrier from it too low. In r²SCAN another route's start, with the reactants placed otherwise, lies 0.61 eV under this one's, so the barrier from there is that much higher. In r²SCAN another route's end, with the products placed otherwise, lies 0.23 eV under this one's, so the barrier from there is that much higher. The two paths differ in whether Zn51–O95 and Zn58–O63 change, so some of the functionals' spread may come from that.", "HSE06": 0.35, "HISS": 0.47, "r²SCAN": 0.33}], "agreement": {"margin": 0.05, "all methods": {"on_each_member's_sign": {"agree": 3, "disagree": 0}, "on_each_pair's_order": {"agree": 3, "disagree": 0}}, "HISS against HSE06": {"on_each_member's_sign": {"agree": 3, "disagree": 0}, "on_each_pair's_order": {"agree": 3, "disagree": 0}, "mean_difference": 0.133, "mean_absolute_difference_as_percent_of_the_mean_size": 20.7, "mean_absolute_difference_in_changes_between_members_as_percent_of_their_mean_size": 39.3}, "r²SCAN against HSE06": {"on_each_member's_sign": {"agree": 3, "disagree": 0}, "on_each_pair's_order": {"agree": 3, "disagree": 0}, "mean_difference": -0.0567, "mean_absolute_difference_as_percent_of_the_mean_size": 8.8, "mean_absolute_difference_in_changes_between_members_as_percent_of_their_mean_size": 16.1}}}, {"quantity": "the reaction energy, in eV", "methods_and_checks": ["Plane-wave PAW DFT, with waves that fade out about a cutoff of 510 eV and end at 561, the one k-point (¼, ¼, ¼) and 0.01 eV of Gaussian smearing. A learned potential proposed each route, and r²SCAN and HSE06 each relaxed its ends and its elastic band, unless a member's note says otherwise. The other hybrids are single points on HSE06's path, and the other functionals on r²SCAN's. Each member has its own lowest route, so the partner atoms can differ, as well as what the series changes. A route has a start and an end. Each is this route's own local minimum, with the reactants or the products side by side, and their lowest form can lie well under it. Against 10 measured activation energies of H₂'s reaction with dangling bonds and of the H's loss, with zero-point terms, HSE06 was 0.35 eV off on average (16% of their size). That missed our marks, but beat predicting no change between like cases. The others' mean misses were: HISS 0.36 eV (17%), r²SCAN 0.39 eV (18%). At the Si and Ge of a channel, its barriers counted from H₂ in the gas were on average 0.33 eV too low (21%), and its energies to free an H atom 0.48 eV too high (18%). Some of the measured barriers count from H₂ dissolved in the oxide, which could move that first error by 0.1 eV (6%) either way. Those are all in Si, SiGe, SiC or SiO₂, and no other material's, passivant's or step's energy was checked."], "members": [{"member": "H that leaves", "note": "The step is H in the O vacancy → the vacancy + H on a nearby anion, in a cell of charge +1.", "HSE06": 0.37, "HISS": 0.49, "r²SCAN": 0.56}, {"member": "a proton that strips its H", "note": "The step is H in the O vacancy + H on a nearby anion → the vacancy + H₂, in a cell of charge +2. In HSE06 the program warned that an end may lie above its minimum, which would make the barrier from it too low. In r²SCAN another route's start, with the reactants placed otherwise, lies 0.61 eV under this one's, so the barrier from there is that much higher. In r²SCAN another route's end, with the products placed otherwise, lies 0.23 eV under this one's, so the barrier from there is that much higher. The two paths differ in whether Zn51–O95 and Zn58–O63 change, so some of the functionals' spread may come from that.", "HSE06": -0.01, "HISS": -0.1, "r²SCAN": -0.03}], "agreement": {"margin": 0.05, "all methods": {"on_each_member's_sign": {"agree": 1, "disagree": 0, "too_close_to_tell": 1}, "on_each_pair's_order": {"agree": 1, "disagree": 0}}, "HISS against HSE06": {"on_each_member's_sign": {"agree": 1, "disagree": 0, "too_close_to_tell": 1}, "on_each_pair's_order": {"agree": 1, "disagree": 0}, "mean_difference": 0.015, "mean_absolute_difference_as_percent_of_the_mean_size": 55.3, "mean_absolute_difference_in_changes_between_members_as_percent_of_their_mean_size": 55.3}, "r²SCAN against HSE06": {"on_each_member's_sign": {"agree": 1, "disagree": 0, "too_close_to_tell": 1}, "on_each_pair's_order": {"agree": 1, "disagree": 0}, "mean_difference": 0.085, "mean_absolute_difference_as_percent_of_the_mean_size": 55.3, "mean_absolute_difference_in_changes_between_members_as_percent_of_their_mean_size": 55.3}}}]}